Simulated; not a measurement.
{"series": "Ions by the loss of Cl from CFₙCl, in the gas", "what_changes": "the number of F ligands, n", "about": "These values are gathered from the members' own records, and the series may have further members that aren't given here. A pair of members is compared in the methods that have both. The methods disagree on it if two put it in opposite orders, each by more than any stated margin, and it's otherwise too close to tell if one is within that margin. Signs are counted likewise. A percentage is null where the mean size is within the margin. Agreement between methods doesn't show that they're right.", "quantities": [{"quantity": "the threshold at 0 K of dissociative attachment, with the electron on what is lost, in eV", "methods_and_checks": ["A threshold is the least energy that an electron has to bring for the parts at rest, with no barrier or resonance calculated, and a negative one means that the step gives out energy. Single points in PySCF, in a triple-zeta basis with diffuse functions (quadruple zeta for CCSD(T)), on ωB97X-D3(BJ) structures, with a shared spin–orbit shift and, unless the value is vertical, zero-point energy. A member may never have been made. Each ion has the lowest form that any start reached. Other isomers weren't searched for, and may lie lower. Thresholds of attachment aren't checked against measurements."], "members": [{"member": "e⁻ + CCl → C + Cl⁻", "ωB97M-V": 0.6, "PBE0-D3(BJ)": 0.79, "r²SCAN-D4": 0.73, "B2GP-PLYP-D3(BJ)": 0.52, "CCSD(T)": 0.55}, {"member": "e⁻ + CFCl → CF + Cl⁻", "ωB97M-V": -0.12, "PBE0-D3(BJ)": -0.06, "r²SCAN-D4": -0.08, "B2GP-PLYP-D3(BJ)": -0.23, "CCSD(T)": -0.15}, {"member": "e⁻ + CF2Cl → CF2 + Cl⁻", "ωB97M-V": -1.57, "PBE0-D3(BJ)": -1.13, "r²SCAN-D4": -1.11, "B2GP-PLYP-D3(BJ)": -1.41, "CCSD(T)": -1.55}, {"member": "e⁻ + CF3Cl → CF3 + Cl⁻", "ωB97M-V": 0.19, "PBE0-D3(BJ)": 0.1, "r²SCAN-D4": 0.01, "B2GP-PLYP-D3(BJ)": 0.04, "CCSD(T)": 0.16}], "agreement": {"margin": 0.05, "all methods": {"on_each_member's_sign": {"agree": 3, "disagree": 0, "too_close_to_tell": 1}, "on_each_pair's_order": {"agree": 6, "disagree": 0}}, "PBE0-D3(BJ) against ωB97M-V": {"on_each_member's_sign": {"agree": 4, "disagree": 0}, "on_each_pair's_order": {"agree": 6, "disagree": 0}, "mean_difference": 0.15, "mean_absolute_difference_as_percent_of_the_mean_size": 31.5, "mean_absolute_difference_in_changes_between_members_as_percent_of_their_mean_size": 25.2}, "r²SCAN-D4 against ωB97M-V": {"on_each_member's_sign": {"agree": 3, "disagree": 0, "too_close_to_tell": 1}, "on_each_pair's_order": {"agree": 6, "disagree": 0}, "mean_difference": 0.112, "mean_absolute_difference_as_percent_of_the_mean_size": 32.7, "mean_absolute_difference_in_changes_between_members_as_percent_of_their_mean_size": 29.5}, "B2GP-PLYP-D3(BJ) against ωB97M-V": {"on_each_member's_sign": {"agree": 3, "disagree": 0, "too_close_to_tell": 1}, "on_each_pair's_order": {"agree": 6, "disagree": 0}, "mean_difference": -0.045, "mean_absolute_difference_as_percent_of_the_mean_size": 20.2, "mean_absolute_difference_in_changes_between_members_as_percent_of_their_mean_size": 14.1}, "CCSD(T) against ωB97M-V": {"on_each_member's_sign": {"agree": 4, "disagree": 0}, "on_each_pair's_order": {"agree": 6, "disagree": 0}, "mean_difference": -0.0225, "mean_absolute_difference_as_percent_of_the_mean_size": 5.2, "mean_absolute_difference_in_changes_between_members_as_percent_of_their_mean_size": 3.1}}}, {"quantity": "the threshold at 0 K of dissociative ionisation, in eV", "methods_and_checks": ["A threshold is the least energy that an electron has to bring for the parts at rest, with no barrier or resonance calculated, and a negative one means that the step gives out energy. Single points in PySCF, in a triple-zeta basis with diffuse functions (quadruple zeta for CCSD(T)), on ωB97X-D3(BJ) structures, with a shared spin–orbit shift and, unless the value is vertical, zero-point energy. A member may never have been made. Each ion has the lowest form that any start reached. Other isomers weren't searched for, and may lie lower. The check that follows covers only the members that are marked as within it. On 16 measured thresholds of dissociative ionisation (of halomethanes, three hydrides and three carbonyls), ωB97M-V is off by a mean of 0.25 eV (2.1%), which passes the limit of 3% that was set beforehand, as do its trends."], "members": [{"member": "e⁻ + CCl → C⁺ + Cl + 2 e⁻", "ωB97M-V": 15.49, "PBE0-D3(BJ)": 15.82, "r²SCAN-D4": 15.97, "B2GP-PLYP-D3(BJ)": 15.35, "CCSD(T)": 15.27}, {"member": "e⁻ + CFCl → CF⁺ + Cl + 2 e⁻", "note": "It's within the check.", "ωB97M-V": 12.57, "PBE0-D3(BJ)": 12.85, "r²SCAN-D4": 12.94, "B2GP-PLYP-D3(BJ)": 12.51, "CCSD(T)": 12.44}, {"member": "e⁻ + CF2Cl → CF2⁺ + Cl + 2 e⁻", "ωB97M-V": 13.41, "PBE0-D3(BJ)": 13.52, "r²SCAN-D4": 13.48, "B2GP-PLYP-D3(BJ)": 13.34, "CCSD(T)": 13.39}, {"member": "e⁻ + CF3Cl → CF3⁺ + Cl + 2 e⁻", "note": "It's within the check.", "ωB97M-V": 12.68, "PBE0-D3(BJ)": 12.7, "r²SCAN-D4": 12.7, "B2GP-PLYP-D3(BJ)": 12.62, "CCSD(T)": 12.71}], "agreement": {"margin": 0.05, "all methods": {"on_each_member's_sign": {"agree": 4, "disagree": 0}, "on_each_pair's_order": {"agree": 5, "disagree": 1}}, "PBE0-D3(BJ) against ωB97M-V": {"on_each_member's_sign": {"agree": 4, "disagree": 0}, "on_each_pair's_order": {"agree": 5, "disagree": 1}, "mean_difference": 0.185, "mean_absolute_difference_as_percent_of_the_mean_size": 1.4, "mean_absolute_difference_in_changes_between_members_as_percent_of_their_mean_size": 11.6}, "r²SCAN-D4 against ωB97M-V": {"on_each_member's_sign": {"agree": 4, "disagree": 0}, "on_each_pair's_order": {"agree": 5, "disagree": 1}, "mean_difference": 0.235, "mean_absolute_difference_as_percent_of_the_mean_size": 1.7, "mean_absolute_difference_in_changes_between_members_as_percent_of_their_mean_size": 17.7}, "B2GP-PLYP-D3(BJ) against ωB97M-V": {"on_each_member's_sign": {"agree": 4, "disagree": 0}, "on_each_pair's_order": {"agree": 6, "disagree": 0}, "mean_difference": -0.0825, "mean_absolute_difference_as_percent_of_the_mean_size": 0.6, "mean_absolute_difference_in_changes_between_members_as_percent_of_their_mean_size": 2.6}, "CCSD(T) against ωB97M-V": {"on_each_member's_sign": {"agree": 4, "disagree": 0}, "on_each_pair's_order": {"agree": 6, "disagree": 0}, "mean_difference": -0.085, "mean_absolute_difference_as_percent_of_the_mean_size": 0.7, "mean_absolute_difference_in_changes_between_members_as_percent_of_their_mean_size": 9.1}}}, {"quantity": "the threshold at 0 K of dissociative attachment, with the electron on what remains, in eV", "methods_and_checks": ["A threshold is the least energy that an electron has to bring for the parts at rest, with no barrier or resonance calculated, and a negative one means that the step gives out energy. Single points in PySCF, in a triple-zeta basis with diffuse functions (quadruple zeta for CCSD(T)), on ωB97X-D3(BJ) structures, with a shared spin–orbit shift and, unless the value is vertical, zero-point energy. A member may never have been made. Each ion has the lowest form that any start reached. Other isomers weren't searched for, and may lie lower. Thresholds of attachment aren't checked against measurements."], "members": [{"member": "e⁻ + CCl → C⁻ + Cl", "ωB97M-V": 2.86, "PBE0-D3(BJ)": 2.9, "r²SCAN-D4": 2.82, "B2GP-PLYP-D3(BJ)": 2.85, "CCSD(T)": 2.83}, {"member": "e⁻ + CFCl → CF⁻ + Cl", "ωB97M-V": 3.01, "PBE0-D3(BJ)": 2.88, "r²SCAN-D4": 2.8, "B2GP-PLYP-D3(BJ)": 2.83, "CCSD(T)": 2.95}, {"member": "e⁻ + CF2Cl → CF2⁻ + Cl", "ωB97M-V": 1.86, "PBE0-D3(BJ)": 2.07, "r²SCAN-D4": 2.03, "B2GP-PLYP-D3(BJ)": 1.85, "CCSD(T)": 1.84}, {"member": "e⁻ + CF3Cl → CF3⁻ + Cl", "ωB97M-V": 1.94, "PBE0-D3(BJ)": 2.12, "r²SCAN-D4": 2.07, "B2GP-PLYP-D3(BJ)": 1.89, "CCSD(T)": 1.91}], "agreement": {"margin": 0.05, "all methods": {"on_each_member's_sign": {"agree": 4, "disagree": 0}, "on_each_pair's_order": {"agree": 4, "disagree": 0, "too_close_to_tell": 2}}, "PBE0-D3(BJ) against ωB97M-V": {"on_each_member's_sign": {"agree": 4, "disagree": 0}, "on_each_pair's_order": {"agree": 4, "disagree": 0, "too_close_to_tell": 2}, "mean_difference": 0.075, "mean_absolute_difference_as_percent_of_the_mean_size": 5.8, "mean_absolute_difference_in_changes_between_members_as_percent_of_their_mean_size": 26.5}, "r²SCAN-D4 against ωB97M-V": {"on_each_member's_sign": {"agree": 4, "disagree": 0}, "on_each_pair's_order": {"agree": 4, "disagree": 0, "too_close_to_tell": 2}, "mean_difference": 0.0125, "mean_absolute_difference_as_percent_of_the_mean_size": 5.7, "mean_absolute_difference_in_changes_between_members_as_percent_of_their_mean_size": 30.0}, "B2GP-PLYP-D3(BJ) against ωB97M-V": {"on_each_member's_sign": {"agree": 4, "disagree": 0}, "on_each_pair's_order": {"agree": 4, "disagree": 0, "too_close_to_tell": 2}, "mean_difference": -0.0625, "mean_absolute_difference_as_percent_of_the_mean_size": 2.6, "mean_absolute_difference_in_changes_between_members_as_percent_of_their_mean_size": 12.6}, "CCSD(T) against ωB97M-V": {"on_each_member's_sign": {"agree": 4, "disagree": 0}, "on_each_pair's_order": {"agree": 6, "disagree": 0}, "mean_difference": -0.035, "mean_absolute_difference_as_percent_of_the_mean_size": 1.4, "mean_absolute_difference_in_changes_between_members_as_percent_of_their_mean_size": 2.7}}}]}